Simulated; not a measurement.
{"formula": "Ca8PtAg2", "space_group": "Cm", "property": "Bader charges", "method": {"name": "r²SCAN, with Bader's analysis of the density", "program": "our DFT code", "known_error": "In our tests on over 100 crystals, our DFT code's and VASP's mean charges of an element differed by 0.01 e in the median, and by about 0.3 e at most, in perchlorates, where our DFT code's match a calculation with all the electrons."}, "notes": ["Sites are numbered by element in the order of the structure's list, and are given only where an element's atoms differ by 0.05 e or more.", "A Bader charge is not an oxidation state: in a salt it's usually smaller, and in an alloy it also counts how the atoms share the space.", "Our own script averages the atoms' charges, and gives any maximum of the density on a bond between two like atoms of a non-metal or metalloid to those atoms.", "Electrons between the atoms, as in an electride, count as an atom's unless the density has a maximum there.", "The values leave out spin–orbit coupling."], "values": {"mean_charges_e": {"Ca": 1.08, "Pt": -3.27, "Ag": -2.68}, "charges_of_unlike_sites_e": {"Ca1": 1.16, "Ca2": 1.19, "Ca3": 1.16, "Ca4": 0.88, "Ca5": 1.1}, "mean_basin_volumes_Å3": {"Ca": 22.3, "Pt": 59.9, "Ag": 61.9}}, "structure": {"cell": {"a": 8.725, "b": 13.84, "c": 6.622, "beta": 115.14}, "sites": [["Ca", "2a", 0, 0, 0], ["Ca", "2a", 0.3211, 0, 0.6281], ["Ca", "4b", 0.1439, 0.3105, 0.7903], ["Ca", "4b", 0.3795, 0.3749, 0.4052], ["Ca", "4b", 0.4402, 0.1302, 0.1656], ["Pt", "2a", 0.6557, 0, 0.0289], ["Ag", "4b", 0.1906, 0.19, 0.3581]], "relaxed_in": "r²SCAN", "starting_structure": "a calculated one from the Alexandria database"}, "ground_state": {"method": "r²SCAN", "program": "our DFT code", "energy_above_hull_meV_per_atom": 71, "magnetic_order": "none"}, "run_times": {"this_property": ["Our DFT code, r²SCAN single point with Bader charges (11 atoms, 240 k-points): 35 s on 16 vCPUs (Intel Xeon)."]}}